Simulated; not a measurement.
{"formula": "Ba3Sn5", "space_group": "Fdd2", "property": "orbital make-up of the electronic states", "method": {"name": "r²SCAN, with Löwdin's projections of the states", "program": "our DFT code", "known_error": "In our tests on 61 crystals, our DFT code and VASP agreed within 0.05 eV on a centre and 1 point on a share nine times in ten, but another choice of orbitals often changes a share by 10 to 60% of itself, and typically moves a centre by 0.1 eV, or by 0.3 for an early metal's d and 0.7 for a metal's p."}, "notes": ["Our DFT code projects the states on free atoms' orbitals, made orthogonal by Löwdin's method, and our own script averages over energy, so counts and shares are approximate.", "A shell's centre is the mean energy of the middle 80% of its filled states, over all its element's atoms, and its marks are the means around their 10% and 90% points. Its count includes its share of the bonds, so a formally empty shell has one too.", "Energies are from the Fermi level, and states are counted down to −17 eV. A shell may have gaps between its marks, so its centre is a mean and needn't be a level. Weight in a distant band can pull a mark far out, and the centre too.", "Densities of states are of both spins, and are converged to about 5%, except beside narrow peaks and in dips. Those at the Fermi level are averaged over about 0.1 eV, so beside a steep edge they take in its tail.", "The rest of the states lies in shells that aren't named, such as most elements' outer s, or in no orbital, as between the atoms. Most metals' empty p shells aren't projected on, so their neighbours' counts and shares take in part of that weight.", "The empty d shell of Ba is projected on for the shares, and not for the counts.", "The d shell of Ba is wide enough to take in part of the neighbours' states, so its weight at the Fermi level can be too high.", "These states are calculated without spin–orbit coupling, which would split Ba 5p and Sn 5p."], "caution": "The crystal's structure or ground state is in some doubt; see the notes after the results.", "structure": {"cell": {"a": 6.973, "b": 21.027, "c": 16.549}, "sites": [["Ba", "8a", 0, 0, 0], ["Ba", "16b", 0.0123, 0.1704, 0.4998], ["Sn", "8a", 0, 0, 0.5648], ["Sn", "16b", 0.0035, 0.3336, 0.5866], ["Sn", "16b", 0.0202, 0.1677, 0.9142]], "relaxed_in": "r²SCAN", "starting_structure": "a calculated one from the Alexandria database"}, "values": {"filled_shells": {"Ba 5p": {"electrons_per_atom": 6.0, "centre_eV": -13.84, "lower_mark_eV": -14.0, "upper_mark_eV": -13.7}, "Sn 5s": {"electrons_per_atom": 1.6, "centre_eV": -7.04, "lower_mark_eV": -9.0, "upper_mark_eV": -3.5}, "Sn 5p": {"electrons_per_atom": 3.2, "centre_eV": -1.91, "lower_mark_eV": -6.2, "upper_mark_eV": -0.4}}, "states_at_the_fermi_level_per_eV_per_atom": 0.31, "mean_states_per_eV_per_atom_in_ranges_from_the_fermi_level": {"−1.5 to 0 eV": 0.69, "−0.3 to 0 eV": 0.65, "0 to 0.3 eV": 0.27, "0 to 1.5 eV": 0.46}, "shares_at_the_fermi_level_percent": {"Sn 5p": 60, "Ba 5d": 34, "Sn 5s": 2, "the rest": 4}, "states_at_the_fermi_level_per_eV_per_atom_of_its_element": {"Ba 5d": 0.28, "Sn 5s": 0.01, "Sn 5p": 0.3}}, "ground_state": {"method": "r²SCAN", "program": "our DFT code", "energy_above_hull_meV_per_atom": 56, "magnetic_order": "none"}, "notes_on_the_results": {"notes": ["Within 1.5 eV of the Fermi level the density of states, per eV and atom and averaged over about 0.1 eV, is highest (0.89) at −0.80 eV. It stays above half of that from −2.78 to −0.03 eV, which reaches beyond those 1.5 eV. Within 1.5 eV of the Fermi level it is lowest (0.24) at +0.10 eV.", "The remaining notes are on the crystal's structure and ground state.", "Another structure of this formula, a measured one (COD 1537176) in space group Cmcm, lies 45 meV per atom below the crystal."]}, "run_times": {"this_property": ["Our DFT code, r²SCAN single point with density of states, 2 runs (16 atoms, 6×6×6 k-mesh, 11×11×11 k-mesh for the density of states): 6.1 to 8.1 min each on 16 vCPUs (Intel Xeon).", "Of these, the runs added for the analysis of the shells (methods run: r²SCAN) used 98 vCPU-minutes.", "Of these, the runs added for the analysis of the Fermi level (methods run: r²SCAN) used 2.1 vCPU-hours.", "A calculation may also rest on runs that weren't added for it."]}}